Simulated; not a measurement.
{"material": "amorphous Ni₈₁P₁₉", "nominal_atomic_percent": {"Ni": 81.0, "P": 19.0}, "how_its_cells_were_made": "The learned potential PET-MAD-S 1.6 cooled 6 melts of about 100 atoms (starting temperature 1500 to 1800 K) at 17 to 20 K/ps, with its pressure corrected to DFT's, to 45% of their starting temperature, and then to 300 K in a few ps. VASP, in r²SCAN at one k-point, with collinear spin from a ferromagnetic start, then relaxed each glass's atoms and volume at 0 K. So fast a quench leaves more disorder than a real glass has, and the composition may really crystallise or unmix.", "cell": "Number 2 of 6. One cell's values scatter about the glass's.", "atoms_in_the_cell": {"Ni": 79, "P": 18}, "structure": {"method": "A learned potential's quench, relaxed in r²SCAN by VASP.", "cubic_cell_side_angstrom": 10.155, "positions_angstrom": {"Ni": [[4.77, 6.03, 5.63], [8.97, 6.92, 5.78], [8.51, 8.66, 4.05], [9.42, 9.37, 6.21], [4.12, 7.65, 3.47], [2.68, 0.92, 8.55], [3.97, 2.25, 2.98], [2.96, 4.71, 7.01], [0.74, 6.41, 8.85], [0.83, 2.26, 9.81], [3.39, 8.38, 1.11], [0.94, 7.94, 4.79], [8.32, 6.62, 2.63], [3.52, 0.8, 5.62], [4.36, 2.49, 7.31], [7.61, 7.9, 0.64], [5.51, 1.95, 4.94], [6.22, 1.5, 9.09], [6.7, 6.98, 4.58], [0.79, 4.02, 7.91], [9.35, 4.14, 9.95], [5.18, 7.45, 10.08], [4.73, 3.32, 9.58], [7.85, 2.55, 4.48], [7.11, 5.32, 6.34], [8.94, 8.15, 8.42], [9.91, 9.93, 2.48], [0.2, 5.5, 3.79], [2.55, 4.27, 2.75], [9.35, 4.15, 5.76], [5.92, 6.64, 2.19], [1.72, 0.01, 0.44], [1.94, 4.56, 0.03], [2.05, 9.26, 2.88], [0.02, 2.61, 3.9], [3.82, 3.81, 4.87], [1.45, 3.98, 5.21], [7.08, 3.94, 8.82], [5.01, 8.7, 5.53], [7.55, 0.2, 0.47], [0.11, 5.9, 1.26], [3.76, 5.9, 1.22], [2.86, 7.42, 6.58], [4.51, 10.11, 3.52], [7.4, 5.29, 0.79], [3.35, 6.25, 8.88], [7.32, 0.54, 2.87], [7.15, 8.21, 6.72], [5.49, 0.31, 7.19], [5.05, 7.54, 7.64], [5.17, 4.05, 1.75], [2.57, 5.98, 4.66], [1.79, 9.65, 6.72], [4.44, 9.94, 9.71], [0.89, 5.92, 6.42], [7.9, 0.22, 7.73], [1.57, 1.52, 2.42], [1.94, 6.83, 2.54], [0.19, 0.2, 8.38], [1.0, 0.46, 4.7], [5.74, 9.09, 1.6], [7.18, 2.85, 0.85], [5.4, 1.34, 1.22], [1.74, 2.1, 6.69], [9.19, 1.92, 1.65], [0.57, 3.62, 1.75], [8.5, 4.1, 2.6], [6.96, 6.56, 8.7], [8.94, 5.52, 7.82], [0.05, 8.27, 0.55], [5.16, 5.11, 7.85], [7.03, 2.36, 6.87], [2.13, 8.49, 8.89], [3.0, 2.41, 0.7], [8.64, 1.88, 9.26], [6.19, 4.48, 4.03], [6.52, 9.02, 8.96], [7.1, 0.11, 5.36], [9.49, 1.67, 6.4]], "P": [[8.21, 5.34, 4.39], [3.78, 9.3, 7.66], [6.32, 2.53, 2.89], [2.3, 2.21, 4.4], [9.02, 0.7, 4.37], [5.57, 3.83, 6.15], [2.91, 8.97, 4.83], [5.43, 5.32, 10.02], [8.89, 6.43, 9.84], [0.58, 7.91, 7.18], [2.67, 3.1, 8.64], [2.01, 6.89, 0.35], [8.88, 3.34, 7.73], [3.48, 0.42, 1.63], [10.14, 7.75, 2.78], [9.72, 0.3, 0.29], [4.31, 5.48, 3.35], [6.3, 8.83, 3.66]]}}, "density": {"method": "The volume that VASP's r²SCAN gave after the learned potential's quench.", "known_error": "Against 31 measured amorphous metals it was 3% high on average, and its root-mean-square error in a change was 9%.", "g_per_cm3": 8.24}}